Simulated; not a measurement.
{"formula": "Ag2ZnPdF6", "space_group": "P2_1/c", "property": "Bader charges", "method": {"name": "r²SCAN, with Bader's analysis of the density", "program": "our DFT code", "known_error": "In our tests on over 100 crystals, our DFT code's and VASP's mean charges of an element differed by 0.01 e in the median, and by about 0.3 e at most, in perchlorates, where our DFT code's match a calculation with all the electrons."}, "notes": ["Sites are numbered by element in the order of the structure's list, and are given only where an element's atoms differ by 0.05 e or more.", "A Bader charge is not an oxidation state: in a salt it's usually smaller, and in an alloy it also counts how the atoms share the space.", "Our own script averages the atoms' charges, and gives any maximum of the density on a bond between two like atoms of a non-metal or metalloid to those atoms.", "The remaining notes are on the crystal's structure and ground state.", "r²SCAN puts Cu's and Ag's filled d levels too high, so such a compound's gap is typically 1 to 2 eV too narrow, and can close."], "structure": {"cell": {"a": 4.825, "b": 5.543, "c": 10.47, "beta": 106.77}, "sites": [["Ag", "4e", 0.231, 0.0365, 0.7203], ["Zn", "2a", 0, 0, 0], ["Pd", "2d", 0.5, 0, 0.5], ["F", "4e", 0.1675, 0.2128, 0.419], ["F", "4e", 0.2408, 0.7322, 0.4194], ["F", "4e", 0.2797, 0.0247, 0.1732]], "relaxed_in": "r²SCAN", "starting_structure": "a calculated one from the Alexandria database"}, "values": {"mean_charges_e": {"Ag": 0.79, "Zn": 1.52, "Pd": 1.12, "F": -0.7}, "charges_of_unlike_sites_e": {"F1": -0.68, "F2": -0.67, "F3": -0.75}, "mean_basin_volumes_Å3": {"Ag": 18.3, "Zn": 8.4, "Pd": 15.6, "F": 12.2}}, "ground_state": {"method": "r²SCAN", "program": "our DFT code", "energy_above_hull_meV_per_atom": 16, "magnetic_order": "none"}, "run_times": {"this_property": ["Our DFT code, r²SCAN single point with Bader charges (20 atoms, 144 k-points): 12 s on 16 vCPUs (AMD EPYC)."]}}